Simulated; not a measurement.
{"formula": "LiInSnO4", "space_group": "Imma", "property": "effective masses", "method": {"name": "r²SCAN without spin–orbit coupling or phonons, as the bare bands' conductivity masses, averaged over each edge's carriers at 300 K", "program": "The DFT code and BoltzTraP2 26.3.1", "known_error": "In our tests against HSE06 with spin–orbit coupling, r²SCAN's mean masses were 8% off for the electrons of 12 semiconductors and 13% off for the holes of nine, which were mostly too light."}, "notes": ["A carrier's mass is the harmonic mean over directions.", "The distance to the next band is the least at one k-point, among the states within 0.1 eV of the edge.", "Values are capped at 50 mₑ. A heavier mass is only rough, and the interpolation's noise can make it far too light.", "Coordinates of k are in the reciprocal axes of the conventional cell.", "The remaining notes are on the crystal's structure and ground state.", "The gap in r²SCAN is typically 20 to 30% too narrow, by our tests."], "structure": {"cell": {"a": 6.255, "b": 6.363, "c": 8.957}, "sites": [["Li", "4e", 0, 0.25, 0.6116], ["In", "4a", 0, 0, 0], ["Sn", "4c", 0.25, 0.25, 0.25], ["O", "8h", 0, 0.0292, 0.2453], ["O", "8i", 0.2346, 0.25, 0.0195]], "relaxed_in": "r²SCAN", "starting_structure": "a calculated one from the Alexandria database"}, "values": {"electron_mass_mₑ": 0.35, "electron_masses_by_direction_mₑ": {"along a": 0.34, "along c": 0.35, "along b": 0.36}, "electron_density_of_states_mass_mₑ": 0.34, "effective_density_of_conduction_states_at_300_K_per_cm3": 5e+18, "conduction_bottom_at": "Γ", "distance_to_the_next_conduction_band_eV": 3.08, "hole_mass_mₑ": 2.9, "hole_masses_by_direction_mₑ": {"along b": 1.0, "along c": 21, "along a": "over 50"}, "hole_density_of_states_mass_mₑ": 12, "effective_density_of_valence_states_at_300_K_per_cm3": 9.9e+20, "valence_top_at": "zone-boundary point k = (0.5, 0, 0.5)", "distance_to_the_next_valence_band_eV": 0.0}, "ground_state": {"method": "r²SCAN", "program": "dft", "energy_above_hull_meV_per_atom": 29, "magnetic_order": "none"}, "notes_on_the_results": {"notes": ["The valence band comes within 0.02 eV of its top at Γ too.", "Holes, whose edge lies at the zone-boundary point k = (0.5, 0, 0.5): 1.04 mₑ along b, 20.8 along c and 51 along a, with a harmonic mean of 2.92. Their band comes within 0.02 eV of that edge at Γ, where the gap counts as direct. Their density-of-states mass, with all bands and valleys, is 11.6 mₑ. At the edge's own wavevector, the next band lies 0.18 eV lower. Among the states within 0.1 eV of the edge, that vertical distance falls to zero."]}, "run_times": {"this_property": ["r²SCAN single point with band energies, 3 runs (14 atoms, 4×4×4 k-mesh): from 8 s (bands at 1 k-point) to 16 s (bands at 65 k-points) on 4 vCPUs (Intel Xeon), summing to 39 s.", "r²SCAN single point with band energies, 4 runs (14 atoms, 4×4×4 k-mesh): from 6 s (bands at 255 k-points) to 17 s (bands at 282 k-points) on 16 vCPUs (Intel Xeon), summing to 46 s.", "BoltzTraP2, band interpolation and Boltzmann transport (14 atoms, 6 bands, 628 irreducible k-points): 27 s on 4 vCPUs (AMD EPYC).", "Together these used 17 vCPU-minutes."]}}